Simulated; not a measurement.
{"material": "amorphous Al₀.₅La₀.₅O₁.₂₉N₀.₁₄ on 4H-SiC", "family": "amorphous insulators on GaN and silicon carbide", "design": {"channel": "4H-SiC", "host": "Al", "guest": "La", "share": 0.5, "nitrogen": 0.1}, "what": "one cell of amorphous Al₀.₅La₀.₅O₁.₂₉N₀.₁₄", "formula": "Al22La22N6O57", "method": "Quenched from the melt with the learned potential PET-MAD, which also gave the vibrations, and relaxed with its cell in r²SCAN (our DFT code). The gap with vibrations is from one snapshot, so its difference from the gap at rest is noisy. A gap is at Γ. It passes over one filled level for every 20 anions, and up to as many empty ones that are spread over fewer than ten atoms. The optical permittivity is from r²SCAN in VASP.", "check_against_measurements": {"summary": "Barriers for holes were compared with 18 photoemission values from three groups, mostly of simple oxides on GaN. A change of insulator within one group's values was 0.63 eV off, against 1.03 eV for predicting no change, but among the metal oxides alone it was hardly better than predicting no change. Barriers for electrons failed the same check (1.6 eV off, no better than no change), and oxynitrides, the interface's own dipole and the other properties are unchecked.", "properties": {"barrier for holes": {"bar": "missed, with an error in a change of 0.63 eV, where 0.5 was allowed and predicting no change gives 1.03", "least_change_taken_as_resolved": "0.65 eV"}}, "failed": {"barrier for electrons": "an error in a change of 1.63 eV, against a bar of 0.50 and 1.60 for predicting no change"}}, "known_limit": "Against 12 measured cases on GaN and SiC, ten of this method's conduction edges were within about 0.8 eV, as often high as low. MgO's was about 3 eV too low, and that of an oxide of Al and Ti 1.5 eV too high. So a change in the barrier for electrons between insulators was no better than predicting none.", "caveats": ["By our own rule, a cell is partly crystallised if its cations' strongest Bragg peak is over half a perfect crystal's. Glassy ones have 0.15 to 0.4 of it, and some lie between.", "The hybrid's gaps of these glasses can miss those of real films by about 2 eV either way. Silica's is 9.9 eV against a measured 8.9 (Afanas'ev and Stesmans, 2000), and MgO's barriers on GaN are 2.3 eV for holes and 0.1 for electrons, against a measured 1.2 and 2.8 (Supardan and colleagues, 2019)."], "quench_ps": 14.4, "partly_crystallised": false, "density_g_cm3": 4.834, "optical_permittivity_zz": 3.601, "gap_ev": {"r2scan": 3.524, "hse06": 4.404, "dielectric_dependent_pbe0": 5.357, "dielectric_dependent_pbe0_with_vibrations": 4.993}, "cations": {"Al": {"anions_around": 4.136, "median_bond_angstrom": 1.795}, "La": {"anions_around": 6.682, "median_bond_angstrom": 2.491}}, "largest_force_left_ev_angstrom": 0.021, "structure_from_learned_potential": {"lattice_angstrom": [[11.662, 0.0, 0.0], [0.0, 11.662, 0.0], [0.0, 0.0, 11.662]], "sites_fractional": [["O", 0.9412, 0.1209, 0.9085], ["La", 0.3397, 0.3713, 0.2803], ["O", 0.3954, 0.7141, 0.6939], ["O", 0.171, 0.4865, 0.3689], ["N", 0.7564, 0.38, 0.4454], ["O", 0.3411, 0.2068, 0.6824], ["Al", 0.4378, 0.7637, 0.8475], ["Al", 0.6255, 0.7705, 0.2497], ["La", 0.1945, 0.893, 0.0419], ["Al", 0.0337, 0.663, 0.0094], ["Al", 0.078, 0.1429, 0.8496], ["Al", 0.3004, 0.9262, 0.4959], ["Al", 0.7545, 0.4213, 0.8494], ["N", 0.4947, 0.8566, 0.2354], ["O", 0.0969, 0.5684, 0.9084], ["O", 0.3024, 0.2562, 0.0994], ["Al", 0.9265, 0.0594, 0.2942], ["O", 0.054, 0.7969, 0.9363], ["O", 0.9008, 0.9467, 0.3922], ["La", 0.4948, 0.4679, 0.0151], ["O", 0.6033, 0.0504, 0.1323], ["O", 0.3484, 0.0175, 0.118], ["La", 0.8768, 0.2635, 0.0294], ["Al", 0.9399, 0.648, 0.4771], ["O", 0.5817, 0.6684, 0.1376], ["O", 0.2744, 0.901, 0.3454], ["O", 0.6165, 0.8168, 0.5763], ["La", 0.9146, 0.9333, 0.8502], ["N", 0.4223, 0.119, 0.9006], ["La", 0.4385, 0.5105, 0.6979], ["La", 0.2849, 0.0183, 0.7578], ["Al", 0.8847, 0.7155, 0.6749], ["O", 0.3708, 0.3353, 0.4726], ["La", 0.7278, 0.7009, 0.9806], ["O", 0.6733, 0.5074, 0.9404], ["O", 0.9054, 0.1808, 0.3846], ["O", 0.7836, 0.4418, 0.7009], ["O", 0.437, 0.1243, 0.3066], ["Al", 0.6919, 0.4395, 0.5768], ["O", 0.5323, 0.8602, 0.7631], ["La", 0.1726, 0.7078, 0.7645], ["N", 0.7788, 0.7327, 0.7889], ["La", 0.6623, 0.2168, 0.2699], ["La", 0.9508, 0.775, 0.2553], ["O", 0.9931, 0.3337, 0.5447], ["O", 0.6396, 0.1023, 0.4269], ["La", 0.7536, 0.9943, 0.5237], ["O", 0.6168, 0.5704, 0.5698], ["Al", 0.859, 0.2706, 0.5025], ["O", 0.71, 0.2753, 0.8541], ["O", 0.0477, 0.995, 0.2247], ["Al", 0.7371, 0.9744, 0.1286], ["O", 0.7912, 0.189, 0.6136], ["O", 0.4159, 0.9704, 0.5871], ["La", 0.713, 0.4988, 0.2873], ["N", 0.8257, 0.7398, 0.531], ["O", 0.3239, 0.661, 0.2974], ["O", 0.0425, 0.3367, 0.1175], ["O", 0.402, 0.7844, 0.4761], ["O", 0.9081, 0.5813, 0.3444], ["O", 0.7623, 0.9307, 0.9881], ["Al", 0.6793, 0.6941, 0.5102], ["O", 0.169, 0.2608, 0.3497], ["O", 0.5644, 0.1471, 0.7241], ["O", 0.0795, 0.0508, 0.725], ["O", 0.3305, 0.7429, 0.0839], ["O", 0.5892, 0.3421, 0.6336], ["Al", 0.4734, 0.0144, 0.2065], ["La", 0.2222, 0.6339, 0.4773], ["Al", 0.6772, 0.8288, 0.7214], ["La", 0.5936, 0.0224, 0.894], ["O", 0.8006, 0.3467, 0.1953], ["O", 0.997, 0.8166, 0.7015], ["Al", 0.4657, 0.8245, 0.6125], ["La", 0.0466, 0.9341, 0.5481], ["O", 0.1079, 0.2884, 0.8164], ["Al", 0.4735, 0.7739, 0.0972], ["O", 0.2178, 0.0614, 0.4957], ["Al", 0.6827, 0.2411, 0.7083], ["O", 0.6499, 0.6843, 0.3646], ["O", 0.545, 0.3878, 0.2226], ["O", 0.8986, 0.6709, 0.0761], ["Al", 0.3187, 0.1305, 0.0138], ["La", 0.9937, 0.4327, 0.7308], ["O", 0.7483, 0.8438, 0.2051], ["Al", 0.3827, 0.7966, 0.3279], ["O", 0.525, 0.8264, 0.9693], ["N", 0.1851, 0.0746, 0.9451], ["La", 0.1769, 0.3816, 0.9901], ["O", 0.895, 0.4155, 0.9027], ["O", 0.3001, 0.5009, 0.1123], ["O", 0.117, 0.6845, 0.1395], ["O", 0.0537, 0.7406, 0.4304], ["La", 0.2195, 0.0899, 0.2799], ["O", 0.9848, 0.6037, 0.6203], ["O", 0.2124, 0.8459, 0.5952], ["O", 0.4513, 0.6145, 0.8843], ["Al", 0.4441, 0.2284, 0.7943], ["La", 0.4755, 0.1724, 0.5234], ["Al", 0.2597, 0.6362, 0.1625], ["O", 0.236, 0.5248, 0.6561], ["O", 0.7449, 0.9638, 0.7268], ["O", 0.2984, 0.8356, 0.8629], ["La", 0.0079, 0.3859, 0.3104], ["O", 0.8231, 0.0841, 0.1851], ["O", 0.4358, 0.3706, 0.8467], ["La", 0.1954, 0.2804, 0.5516]]}, "structure_after_r2scan": {"lattice_angstrom": [[11.951, 0.331, -0.085], [0.331, 11.445, -0.311], [-0.085, -0.311, 11.685]], "sites_fractional": [["O", 0.9386, 0.1084, 0.9311], ["La", 0.3714, 0.3623, 0.2779], ["O", 0.4138, 0.7067, 0.6817], ["O", 0.0762, 0.5058, 0.4568], ["N", 0.7822, 0.3581, 0.4378], ["O", 0.3355, 0.2183, 0.6835], ["Al", 0.4356, 0.7647, 0.838], ["Al", 0.6294, 0.7673, 0.2461], ["La", 0.1933, 0.9021, 0.0393], ["Al", 0.044, 0.6692, 0.0029], ["Al", 0.0648, 0.1402, 0.8672], ["Al", 0.3038, 0.93, 0.4953], ["Al", 0.7312, 0.4369, 0.828], ["N", 0.4957, 0.8537, 0.2394], ["O", 0.1062, 0.5527, 0.917], ["O", 0.3026, 0.249, 0.1202], ["Al", 0.9336, 0.0481, 0.2952], ["O", 0.0687, 0.7962, 0.9251], ["O", 0.8978, 0.9413, 0.3905], ["La", 0.476, 0.4959, 0.9893], ["O", 0.6007, 0.0459, 0.1423], ["O", 0.3549, 0.0128, 0.1171], ["La", 0.877, 0.2924, 0.0084], ["Al", 0.9608, 0.6117, 0.4479], ["O", 0.5852, 0.6595, 0.1328], ["O", 0.2802, 0.905, 0.3436], ["O", 0.6303, 0.8014, 0.5799], ["La", 0.902, 0.9301, 0.8453], ["N", 0.4181, 0.1307, 0.9039], ["La", 0.4494, 0.494, 0.6644], ["La", 0.2784, 0.0271, 0.756], ["Al", 0.8945, 0.7209, 0.6644], ["O", 0.3843, 0.3595, 0.4827], ["La", 0.7404, 0.6891, 0.9692], ["O", 0.626, 0.5357, 0.8785], ["O", 0.9447, 0.17, 0.3938], ["O", 0.7839, 0.4419, 0.6891], ["O", 0.4297, 0.1308, 0.3131], ["Al", 0.7043, 0.4241, 0.5612], ["O", 0.533, 0.8559, 0.7629], ["La", 0.2006, 0.677, 0.7872], ["N", 0.7917, 0.7377, 0.7852], ["La", 0.6813, 0.2086, 0.2859], ["La", 0.9492, 0.7686, 0.2492], ["O", 0.9977, 0.3127, 0.5868], ["O", 0.6382, 0.0943, 0.4362], ["La", 0.7539, 0.9755, 0.5308], ["O", 0.6163, 0.5491, 0.535], ["Al", 0.8794, 0.2545, 0.5171], ["O", 0.7195, 0.2848, 0.8427], ["O", 0.0572, 0.9914, 0.2269], ["Al", 0.7345, 0.9674, 0.1292], ["O", 0.8002, 0.1702, 0.6123], ["O", 0.4168, 0.9685, 0.5918], ["La", 0.7127, 0.4943, 0.2924], ["N", 0.84, 0.6526, 0.5341], ["O", 0.3126, 0.6552, 0.3038], ["O", 0.0365, 0.3466, 0.1187], ["O", 0.4085, 0.7832, 0.4715], ["O", 0.9083, 0.5746, 0.3052], ["O", 0.7545, 0.9286, 0.9851], ["Al", 0.6925, 0.6717, 0.5085], ["O", 0.1845, 0.2933, 0.3509], ["O", 0.5612, 0.1527, 0.7272], ["O", 0.0779, 0.0508, 0.7374], ["O", 0.3364, 0.7419, 0.0942], ["O", 0.6055, 0.3302, 0.6164], ["Al", 0.474, 0.0148, 0.2124], ["La", 0.2148, 0.6554, 0.4873], ["Al", 0.6776, 0.8269, 0.7278], ["La", 0.5845, 0.0181, 0.8978], ["O", 0.804, 0.3397, 0.1884], ["O", 0.9218, 0.8726, 0.6433], ["Al", 0.4761, 0.8191, 0.6071], ["La", 0.0493, 0.9639, 0.5439], ["O", 0.0502, 0.2956, 0.8598], ["Al", 0.4759, 0.7735, 0.0961], ["O", 0.2268, 0.0744, 0.4959], ["Al", 0.6848, 0.2272, 0.7029], ["O", 0.6653, 0.6932, 0.3637], ["O", 0.5604, 0.3731, 0.2443], ["O", 0.911, 0.6902, 0.0583], ["Al", 0.3229, 0.1284, 0.0208], ["La", 0.9752, 0.4566, 0.7474], ["O", 0.7452, 0.8328, 0.1953], ["Al", 0.3837, 0.7906, 0.3241], ["O", 0.5224, 0.8092, 0.9644], ["N", 0.188, 0.0917, 0.9526], ["La", 0.1773, 0.3674, 0.0034], ["O", 0.8493, 0.4721, 0.9117], ["O", 0.3042, 0.4958, 0.1154], ["O", 0.123, 0.6917, 0.1343], ["O", 0.045, 0.7361, 0.4259], ["La", 0.2185, 0.1002, 0.2883], ["O", 0.0257, 0.6479, 0.6949], ["O", 0.211, 0.8537, 0.5836], ["O", 0.3897, 0.6218, 0.8743], ["Al", 0.4396, 0.2303, 0.7936], ["La", 0.4688, 0.1678, 0.5242], ["Al", 0.2616, 0.6385, 0.1614], ["O", 0.2511, 0.5191, 0.6423], ["O", 0.722, 0.9714, 0.7402], ["O", 0.3037, 0.8504, 0.8577], ["La", 0.9923, 0.3713, 0.3084], ["O", 0.8221, 0.068, 0.1971], ["O", 0.4417, 0.3787, 0.8316], ["La", 0.196, 0.3261, 0.5511]]}, "run_times": ["r²SCAN and HSE06 on the channel's crystal in our DFT code (8 atoms): 8 s on 16 vCPUs (Intel Xeon).", "melt, quench and vibrations of the glass with PET-MAD, 6 runs (107 atoms): 2,384 to 3,358 s each on 4 vCPUs (AMD EPYC).", "r²SCAN relaxation of the glass in our DFT code, 6 runs (107 atoms): 308 to 1,019 s each on 16 vCPUs (AMD EPYC, Intel Xeon).", "levels of the glass in our DFT code, once with HSE06 and twice with dielectric-dependent PBE0, 6 runs (107 atoms): 234 to 487 s each on 16 vCPUs (AMD EPYC, Intel Xeon).", "melt and quench of the insulator on the channel with PET-MAD, 10 runs (277 atoms): 1,356 to 2,266 s each on 16 vCPUs (AMD EPYC).", "r²SCAN relaxation of the stack in our DFT code, 10 runs (373 atoms): 287 to 717 s each on 16 vCPUs (AMD EPYC, Intel Xeon)."]}